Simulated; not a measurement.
{"formula": "Cu2CdO4", "space_group": "I4_1/a", "property": "spin–orbit splittings at the band edges", "method": {"name": "r²SCAN with spin–orbit coupling", "program": "dft", "known_error": "In our tests on 11 semiconductors with no atom heavier than tellurium, r²SCAN's split-off energies were typically 5% under the measured ones (in Carrier and Wei, arXiv:cond-mat/0403409), while its gaps are usually too narrow, and its spin splittings have had only one test against measurement (Sakano et al., arXiv:1205.3005)."}, "notes": ["The bands, and so the gap, were made self-consistent with spin–orbit coupling, with no atom moved.", "The crystal has an inversion, which with time reversal keeps every level twofold, so no band's spins are split.", "Coordinates of k are in the reciprocal axes of the conventional cell.", "The remaining notes are on the crystal's structure and ground state.", "The gap of an oxide of Zn, Cd, In or tetravalent Sn in r²SCAN is often half the real one."], "structure": {"origin_choice": 2, "cell": {"a": 5.648, "c": 9.358}, "sites": [["Cu", "8c", 0, 0, 0], ["Cd", "4b", 0, 0.25, 0.625], ["O", "16f", 0.1424, 0.0284, 0.8252]], "relaxed_in": "r²SCAN", "starting_structure": "a calculated one from the Materials Project"}, "values": {"r²SCAN_gap_without_the_coupling_eV": 0.6, "r²SCAN_gap_with_the_coupling_eV": 0.6, "valence_top_at": "Γ", "conduction_bottom_at": "near k = (0, 0, 0.33)", "valence_spin_splitting_meV": 0, "valence_spin_splitting_coefficient_α_eV_Å": 0, "conduction_spin_splitting_meV": 0, "conduction_spin_splitting_coefficient_α_eV_Å": 0}, "ground_state": {"method": "r²SCAN", "program": "dft", "energy_above_hull_meV_per_atom": 0, "magnetic_order": "none"}, "notes_on_the_results": {"notes": ["Without the coupling, neither edge is a threefold level that lies clear of the other bands, so no split-off energy is given."]}, "run_times": {"this_property": ["r²SCAN+SOC single point with band energies (14 atoms, 5×5×5 k-mesh, with a search for the band edges): 47 s on 16 vCPUs (AMD EPYC)."]}}